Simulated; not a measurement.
{"formula": "C17H20O2", "space_group": "P-1", "property": "refractive index and optical absorption", "method": {"name": "r²SCAN+rVV10 by independent particles, moved to HSE06's gap, without excitons, local fields, phonons or spin–orbit coupling", "program": "dft", "known_error": "In our tests on three crystals of molecules or rare-gas atoms the refractive index was 6 to 9% too high, partly because their relaxed cells are denser than the measured ones."}, "notes": ["Local fields, which are strong in a molecule or a molecular ion, would lower the index most along its bonds, and can halve the birefringence, though they hardly changed a carbonate's.", "The onsets rest on HSE06's gap, which is too narrow in such crystals, and leave out excitons, which lower a real edge and so take back much of that error, or reverse it. In our two tests, that gap lay 0.3 and 0.4 eV above the measured edge of absorption.", "The remaining notes are on the crystal's structure and ground state.", "In a crystal of molecules, the gap in r²SCAN+rVV10 was typically 35 to 45% narrower than by G₀W₀ in our tests."], "structure": {"cell": {"a": 6.603, "b": 9.083, "c": 11.12, "alpha": 92.97, "beta": 101.51, "gamma": 104.4}, "sites": [["C", "2i", 0.0277, 0.4473, 0.2244], ["C", "2i", 0.0388, 0.0702, 0.3288], ["C", "2i", 0.0494, 0.7153, 0.009], ["C", "2i", 0.0527, 0.1042, 0.6875], ["C", "2i", 0.0583, 0.5226, 0.3413], ["C", "2i", 0.0833, 0.1847, 0.8167], ["C", "2i", 0.1137, 0.8158, 0.13], ["C", "2i", 0.1548, 0.3472, 0.0553], ["C", "2i", 0.1999, 0.433, 0.1734], ["C", "2i", 0.2255, 0.6871, 0.959], ["C", "2i", 0.2402, 0.9783, 0.1104], ["C", "2i", 0.2662, 0.5885, 0.4072], ["C", "2i", 0.2791, 0.1262, 0.3877], ["C", "2i", 0.4085, 0.5012, 0.2417], ["C", "2i", 0.4251, 0.0394, 0.3429], ["C", "2i", 0.4413, 0.5788, 0.3571], ["C", "2i", 0.444, 0.0494, 0.2091], ["H", "2i", 0.0022, 0.1149, 0.2399], ["H", "2i", 0.0454, 0.8787, 0.6119], ["H", "2i", 0.0442, 0.8443, 0.3813], ["H", "2i", 0.0795, 0.4691, 0.6223], ["H", "2i", 0.1315, 0.052, 0.102], ["H", "2i", 0.1727, 0.3037, 0.8168], ["H", "2i", 0.1907, 0.1353, 0.8806], ["H", "2i", 0.2125, 0.1308, 0.667], ["H", "2i", 0.2242, 0.767, 0.1927], ["H", "2i", 0.2907, 0.3313, 0.0201], ["H", "2i", 0.2931, 0.6491, 0.498], ["H", "2i", 0.2886, 0.975, 0.022], ["H", "2i", 0.2982, 0.1187, 0.4872], ["H", "2i", 0.3354, 0.2478, 0.3764], ["H", "2i", 0.3753, 0.9192, 0.3597], ["H", "2i", 0.4138, 0.9165, 0.5982], ["H", "2i", 0.3977, 0.3685, 0.5902], ["H", "2i", 0.4339, 0.0073, 0.8069], ["H", "2i", 0.5032, 0.1694, 0.1945], ["H", "2i", 0.4583, 0.5094, 0.7982], ["O", "2i", 0.1772, 0.6113, 0.841], ["O", "2i", 0.413, 0.7244, 0.0111]], "relaxed_in": "r²SCAN+rVV10", "starting_structure": "a measured one from the Crystallography Open Database"}, "values": {"refractive_index_at_long_wavelengths": 1.78, "electronic_permittivity": 3.16, "refractive_index_at_589_nm": 1.84, "refractive_index_at_589_nm_by_polarisation": {"at 26° from b": 1.59, "at 30° from a": 1.81, "at 53° from c": 2.08}, "birefringence_at_long_wavelengths": 0.396, "birefringence_at_589_nm": 0.489, "abbe_number": 17, "onset_of_direct_absorption_at_1_per_μm_eV": 3.81, "onset_above_band_gap_eV": 0.01, "onset_of_direct_absorption_at_10_per_μm_eV": 3.87, "direct_absorption_at_589_nm_per_μm": 0, "efficiency_of_an_ideal_solar_cell_0.5_μm_thick_by_direct_absorption_percent": 0.2}, "ground_state": {"method": "r²SCAN+rVV10", "program": "dft", "energy_above_hull_meV_per_atom": 130, "magnetic_order": "none"}, "notes_on_the_results": {"notes": ["Every transition is moved up by 0.73 eV, which makes the least direct gap 3.80 eV, as in HSE06. That is also its band gap.", "The transition across r²SCAN+rVV10's least direct gap, at Γ, is forbidden or nearly so: its Kane energy 2|p|²/m is under 0.01 eV. The first transition at that point whose mean Kane energy is 1 eV or more lies 0.30 eV higher. But absorption is strong just above that gap, so the transition across the least direct gap doesn't describe the edge.", "Some polarisation reaches 1 per μm at 3.80 eV, and at 5.30 eV all of them do, a spread of 1.50 eV. The first polarisation lies at 45° from c and the last at 35° from c, 68° apart. In between, the strongest absorption falls back to 0.90 per μm, at 4.61 eV.", "Up to 11 eV, the mean ε₂, smoothed by 0.1 eV, has peaks of 4.5 at 4.1 eV and 3.2 at 5.9 eV.", "The remaining notes are on the crystal's structure and ground state.", "Its volume ends 8% smaller than in the measured structure from which it began. The calculation leaves out thermal and zero-point expansion."]}, "run_times": {"this_property": ["HSE06 single point with band energies (78 atoms, 12 k-points, bands at 7 k-points): 23 s on 32 vCPUs (AMD EPYC).", "r²SCAN+rVV10 single point with independent-particle optics (78 atoms, 32 k-points, 267 bands, k·p interpolation between the k-points): 55 s on 16 vCPUs (AMD EPYC).", "r²SCAN+rVV10 single point with independent-particle optics (78 atoms, 32 k-points, 1 k-point for the optics, 103 empty bands): 37 s on 16 vCPUs (AMD EPYC).", "Together these used 37 vCPU-minutes."]}}